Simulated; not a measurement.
{"formula": "Cs4RbNaAs2", "space_group": "P-6m2", "property": "Bader charges", "method": {"name": "r²SCAN+rVV10, with Bader's analysis of the density", "program": "our DFT code", "known_error": "In our tests on over 100 crystals, our DFT code's and VASP's mean charges of an element differed by 0.01 e in the median, and by about 0.3 e at most, in perchlorates, where our DFT code's match a calculation with all the electrons."}, "notes": ["Sites are numbered by element in the order of the structure's list, and are given only where an element's atoms differ by 0.05 e or more.", "A Bader charge is not an oxidation state: in a salt it's usually smaller, and in an alloy it also counts how the atoms share the space.", "Our own script averages the atoms' charges, and gives any maximum of the density on a bond between two like atoms of a non-metal or metalloid to those atoms."], "caution": "The crystal's structure or ground state is in some doubt; see the notes after the results.", "values": {"mean_charges_e": {"Cs": 0.61, "Rb": 0.66, "Na": 0.75, "As": -1.93}, "charges_of_unlike_sites_e": {"As1": -1.87, "As2": -1.99}, "mean_basin_volumes_Å3": {"Cs": 42.3, "Rb": 30.9, "Na": 15.8, "As": 58.5}}, "structure": {"cell": {"a": 5.803, "c": 11.505}, "sites": [["Cs", "2g", 0, 0, 0.3356], ["Cs", "2h", "1/3", "2/3", 0.165], ["Rb", "1e", "2/3", "1/3", 0], ["Na", "1f", "2/3", "1/3", 0.5], ["As", "1a", 0, 0, 0], ["As", "1d", "1/3", "2/3", 0.5]], "relaxed_in": "r²SCAN+rVV10", "starting_structure": "a calculated one from the Open Quantum Materials Database"}, "ground_state": {"method": "r²SCAN+rVV10", "program": "our DFT code", "energy_above_hull_meV_per_atom": 22, "magnetic_order": "none"}, "notes_on_the_results": {"notes": ["The remaining notes are on the crystal's structure and ground state.", "In r²SCAN+rVV10, a gap as narrow as this crystal's is often half the real one, or less."]}, "run_times": {"this_property": ["Our DFT code, r²SCAN+rVV10 single point with Bader charges (8 atoms, 196 k-points): 39 s on 4 vCPUs (Intel Xeon)."]}}